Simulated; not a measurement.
{"formula": "V3O5F", "space_group": "P-1", "property": "band gap", "method": {"name": "HSE06, without phonons or spin–orbit coupling", "program": "dft", "known_error": "In our tests on seven magnetic oxides of Ti or V, HSE06's gap was 0.9 to 2.2 eV wider than the measured one."}, "notes": ["The least direct gap is taken within one spin.", "HSE06's band edges were sought on its k-mesh, at points where the ground state's bands lie at or near their edges, and where its own levels pointed to a narrower gap. So a place that symmetry doesn't fix is usually taken from those bands, and is only rough.", "HSE06 can hold up moments and open a false gap in a compound that is really a metal, as many with one d electron or a mixed valence are.", "Coordinates of k are in the reciprocal axes of the conventional cell.", "The remaining notes are on the crystal's structure and ground state.", "r²SCAN+U can choose the wrong magnetic order, or give one to a crystal that really has none."], "caution": "The crystal's structure or ground state is in some doubt; see the notes after the results.", "structure": {"cell": {"a": 5.443, "b": 5.449, "c": 6.925, "alpha": 73.6, "beta": 73.73, "gamma": 73.56}, "sites": [["V", "1a", 0, 0, 0], ["V", "1b", 0, 0, 0.5], ["V", "2i", 0.2969, 0.3705, 0.1642], ["V", "2i", 0.3426, 0.3446, 0.6497], ["O", "2i", 0.03, 0.6384, 0.172], ["O", "2i", 0.1096, 0.1078, 0.1987], ["O", "2i", 0.2383, 0.2321, 0.4714], ["O", "2i", 0.3043, 0.6919, 0.501], ["O", "2i", 0.4296, 0.4247, 0.8739], ["F", "2i", 0.3718, 0.9595, 0.8264]], "relaxed_in": "r²SCAN+U (U = 1 eV on V)", "starting_structure": "a calculated one from the Materials Project"}, "values": {"band_gap_eV": 1.1, "gap_type": "indirect", "valence_top_at": "near k = (0.61, 0.38, 0.36)", "conduction_bottom_at": "near k = (−0.28, 0.24, 0.11)", "least_direct_gap_eV": 1.15, "least_direct_gap_at": "near k = (−0.39, 0.36, 0.13)", "sizes_of_the_largest_moments_within_atomic_spheres_μB": {"V": 1.5}}, "ground_state": {"method": "r²SCAN+U", "program": "dft", "energy_above_hull_meV_per_atom": 11, "band_gap_eV": 0.12, "magnetic_order": "ferromagnetic"}, "notes_on_the_results": {"notes": ["Both edges belong to the majority spin.", "The remaining notes are on the crystal's structure and ground state.", "The crystal lies 11 meV per atom above another structure of this formula, one from the Materials Project in space group Pmn2_1."]}, "run_times": {"this_property": ["HSE06 single point with band energies, 2 runs (18 atoms, 48 k-points, spin-polarised): 2.9 min (bands at 9 k-points) and 3.4 min (bands at 14 k-points) on 16 vCPUs (Intel Xeon)."]}}